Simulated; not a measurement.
{"formula": "CdO", "space_group": "Fm-3m", "property": "the electronic and static permittivities, Born charges and optical vibrations at Γ", "method": {"name": "the dielectric response, starting from the crystal as relaxed in HSE06", "program": "our DFT code", "run_in": "HSE06", "as_run": ["Our DFT code calculated the response to a field and the vibrations at Γ by perturbation theory in HSE06, for the relaxed crystal."], "by_quantity": ["birefringence: HSE06, of the electrons alone, at long wavelengths; in size", "refractive index: HSE06, of the electrons alone, at long wavelengths"], "in_general": "Perturbation theory gives the electronic permittivity and, except in most magnets, the Born charges. Where it can't take the ground state's functional, another stands in. Harmonic vibrations give the ions' part. Against measurements, r²SCAN's electronic permittivity was typically 5% off (HSE06's 2%), at worst 31% high or 66% low, and the top frequency 3%. Across 120 crystals, r²SCAN's static permittivity was typically 4% off below 20, and 21% above. Our DFT code gives the electrons' response and force constants. A repeat uses VASP. Our own scripts take slopes where runs give only forces or Berry phases, impose symmetry and sum rules, find the modes, and apply Gonze and Lee's formulas."}, "notes": ["Our DFT code calculated the response to a field and the vibrations at Γ by perturbation theory in HSE06, for the relaxed crystal."], "values": {"electronic_permittivity": 5.2, "static_permittivity": 18.6, "refractive_index": 2.28, "birefringence": 0, "lowest_optical_vibration_at_Γ_in_cm⁻¹": 249, "highest_vibration_at_Γ_without_the_longitudinal_shift_in_cm⁻¹": 249, "highest_vibration_at_Γ_with_the_longitudinal_shift_in_cm⁻¹": 471}, "structure": {"cell": {"a": 4.706}, "sites": [["Cd", "4a", 0, 0, 0], ["O", "4b", 0.5, 0.5, 0.5]], "relaxed_in": "HSE06", "starting_structure": "a measured one from the Crystallography Open Database"}, "notes_on_the_results": {"notes": ["Electronic permittivity ε∞, with the ions held: 5.20. Well below the gap and above the vibrations, the mean gives a refractive index of 2.280.", "Born charges in e, as means over directions: Cd +2.48, O −2.48.", "Static permittivity, with the ions free and the cell held: 18.6. The ions' part comes from the vibration at 249 cm⁻¹, whose kinetic energy is 88% O and 12% Cd.", "Optical vibrations at Γ, without the longitudinal shift, in cm⁻¹: 249* (×3). Those marked * are infrared-active. With the field that a long polar wave brings, the highest frequency in any direction is 471 cm⁻¹."]}, "run_times": {"this_calculation": ["Our DFT code, HSE06 DFPT Γ-point phonons with their ground state (2 atoms, 10×10×10 k-mesh): 31 s on 16 vCPUs (Intel Xeon).", "Our DFT code, HSE06 single point (2 atoms, 7×7×7 k-mesh): 8 s on 16 vCPUs (Intel Xeon).", "Our DFT code, HSE06 DFPT permittivity and Born charges with their ground state (2 atoms, 7×7×7 k-mesh, 8×8×8 k-mesh for the field's response in a reduced basis, 4×4×4 k-mesh for the exact exchange in that response): 21 s on 16 vCPUs (Intel Xeon).", "Together these used 16 vCPU-minutes."]}}